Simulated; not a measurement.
{"film": "amorphous In–Ga–Sn oxide (In:Ga:Sn = 1:1:1)", "defect": "one added H", "series": "Added H atoms in amorphous In–Ga–Sn oxide (In:Ga:Sn = 1:1:1), from site to site", "method": "Plane-wave PAW DFT in our DFT code, at the one k-point (¼, ¼, ¼) and at the film's own fixed lattice. r²SCAN found the structures, with the middle of a smooth cutoff at 330 eV in the searches and then at 540 eV. HSE06, DD-PBE0 and HISS are single points at those structures, at 510 eV. DD-PBE0 has 1/ε∞ = 0.269 of exact exchange, by the film's calculated ε∞, and HISS is a double range-separated hybrid. An even number of electrons was relaxed without spin, and then tested for a lower magnetic state in r²SCAN, but in the hybrids only at saddles with a narrow gap. \"HSE06, relaxed\" is no single point, but has each structure converged again in HSE06. At each charge DFT relaxed starting structures about the site, and for a full shell that stayed there a learned potential proposed more. The lowest form at the site was taken, which needn't be the lowest in the cell. Where hops were searched, it then settled, step by step, into any lower minimum that it reaches with its electrons kept, either over less than 0.2 eV or, if that minimum is no hop away, by a way no higher than its lowest hop. Values are for the settled form unless they say otherwise. H was searched throughout one sphere, of radius 3.5 Å about an O, so its forms lie at different places. At +1 it's a hydroxyl. At −1 it was searched as H⁻ on metal, and separately as a hydroxyl beside two electrons that metals trap within 4.2 Å of the H, and a level takes the lower of those in each method unless it says otherwise. That second search mostly began by drawing two metals together as the O between them made way, or by making room for a lone pair on any Sn, Sb or Ge. It had no learned potential, hops or settling, so how fast its form arises is unknown, and charge 0 wasn't started from it. A hop moves an O or H by over 1.5 Å to another site, or changes what an H is bonded to. It keeps any trapped electrons at every minimum and saddle on its way, and in r²SCAN has a barrier back of at least 0.15 eV. Its barrier is r²SCAN's highest saddle over the start, with no zero-point energy or correction for images. Where it has several, those within 0.1 eV of that one were tested too, and some lower ones, as where its prefactor is large. Its rate adds the waiting time over any of them that lengthens the wait by a quarter or more in some method. An untested one may still be the slowest. A rate is along that one way, and counts no time in any minimum but the start. A hop's end may fall further. A single hop may be undone, so these aren't the activation energies of diffusion. Climbing-image nudged elastic bands (NEBs) ran towards the likeliest neighbouring minima. A saddle was sought at each hump, and any that converged was relaxed down both sides, until saddles, or NEBs with no hump, joined the two ends, or a few rounds had run. The lowest hops found are given, with each sort of end in turn. Rates are from harmonic transition-state theory with quantum modes and no thermal expansion, times Skodje and Truhlar's tunnelling factor for a parabolic barrier. A prefactor is one saddle's rate divided by exp(−barrier/kT), so it includes the zero-point energy, which the barrier leaves out. Every method's rate has r²SCAN's prefactor, in which any other mode within 15 cm⁻¹ of zero counts as 15. The modes are the whole cell's, at the lower cutoff. Structures and charges are r²SCAN's. A metal counts as bonded to O and to H within 2.65 and 2.45 Å for In, 2.35 and 2.2 Å for Ga and 2.6 and 2.35 Å for Sn. A bond to O is broken or made if it passes that by 0.15 Å on both sides. Coordinates are in Å from the O, the vacant site, the H or the middle of two H.", "film's_making": "The film is modelled by 6 cubic and periodic cells of 152 atoms, with no surface and no hydrogen of their own. They're fully oxidised (In at +3, Ga at +3, Sn at +4), so no cation dopes them, and they have no carriers. A learned potential cooled each from a melt, at 30 K/ps from 1,900 to 700 K, at no pressure. Its cations began mixed at random, and cells so small can't show whether they would separate. r²SCAN relaxed the cells to zero pressure, though a cube keeps a shear stress, mostly of 1 to 2 GPa, and aged them: it put a vacancy (neutral, and +2) or a proton at each O, or a hydride beside each metal atom, relaxed, undid that and relaxed again, and kept forms that were over 0.04 eV lower with no O–O or metal–metal bond. A wider search can still find lower ones. A sputtered or ALD film isn't made so, and its structure may differ.", "known_errors": "A random sample of defects was repeated, across some tens of amorphous oxides of In or Sn with various other cations. At the same structures, 55 r²SCAN barriers differed in VASP by 0.04 eV (root mean square; 5% of their mean). Against the RPA at the same structures, 227 barriers differed by 14% of their mean in r²SCAN, 8% in HSE06, 7% in DD-PBE0 and 18% in HISS (root mean squares). On average r²SCAN's were 7% lower, and HISS's 7% higher. The following tests are of the same methods in amorphous In–Ga–Zn oxides, and not in this film. At 34 sites r²SCAN's search was repeated with twice the effort and another seed. Of their 50 lowest barriers, 37 stayed within 0.05 eV. The rest moved by a median of 24%, and three several-fold, mostly as the defect began in another form. At the full cutoff and with opposite finite differences, 12 hops' r²SCAN prefactors moved by 0.08 of a decade (root mean square; 20%), but the harmonic approximation itself wasn't tested. Converged again in cells eight times as large, in r²SCAN at the lower cutoff, 61 barriers moved by 0.10 eV (root mean square; 12% of their mean), and most where the defect rearranges the film widely. Nine more had saddles whose filled level lay over r²SCAN's conduction edge or within 0.3 eV of it, and at least four of those ionised. Even with their electrons kept at the defect, the nine fell by 25% on average (17% in HSE06 at those structures), and two by over 75%. ", "lab_check": "Nothing that this method gives for defects in this film has been checked against measurements. Against six measured amorphous oxides with Sn or Mg, HSE06's gaps were on average 31% too narrow, and HISS's and DD-PBE0's 12 and 15% off (root mean squares). What follows is of the same method in oxides of In, Ga and Zn alone. We found no measurement of single hops in a film, or of H⁻'s, so only H⁺'s long-range diffusion was tested. For H⁺ in crystalline In₂O₃, HSE06's diffusivity at 450 °C was 6 times the measured one, within our bar of 30 times, but its activation energy was 44% (0.21 eV) too high, which misses our bar of 25%. In amorphous InGaZnO₄, HSE06's diffusivity (a geometric mean of eight cells) was off from four measured ones by a factor of 12 (from the logarithms' root mean square), within the bar of 30, being about 12 times too low at 100 °C and 19 times too high at 400. Its activation energy was 54% (0.44 eV) over the slope through those four, which misses the bar of 25%, and the other methods' were 46 to 68% over. The search was widened after the first comparison, in which HSE06 had a factor of 14 and 61%. The four are from one study, by way of a later paper's figure, of films rich in H whose ratio we took to be 1:1:1, and don't lie on one line: deuterium's slope up to 200 °C is 0.89 eV, and H's from 300 °C is 1.29. In crystalline ZnO, where we set no bar as measured slopes disagree, HSE06's diffusivity at 300 °C was about 85 times two measured ones, which traps may lower. Models of films' anneals and transistors' drift that were built on like calculations have missed their tests against measurements.", "cell": {"atoms": "In19 Ga19 Sn19 O95", "side_Å": 12.5, "film's_density_g/cm³": 6.24}, "site": "cell 6, site 113, an O that was chosen at random, apart from its cell's others", "charges": [{"charge": "+1", "start": {"hydrogen_is": "a hydroxyl", "hydrogen": [{"nearest_O_Å": 1.046, "next_O_Å": 1.45, "between_those_O_Å": 2.5, "nearest_O's_metals": "Ga at 1.86 Å (4 O), Sn at 2.06 Å (5 O)", "Bader_charge_e": 0.64}]}, "search": "33 relaxations at neighbouring places, 56 NEBs and 59 saddles", "hops": [{"hop": "the proton moves to another O", "saddles_on_the_way": 1, "H_moves_Å": [1.67], "film's_change": {"furthest_move": "O by 0.79 Å", "move_over_0.5_Å": "1 O", "bonds_broken": "1 Sn–O"}, "saddle": {"its_unstable_mode_moves_most": "H", "hydrogen": [{"nearest_O_Å": 0.984, "next_O_Å": 2.0, "between_those_O_Å": 2.87, "nearest_O's_metals": "Ga at 1.86 Å (4 O), Sn at 2.08 Å (5 O)", "Bader_charge_e": 0.64}], "atoms_within_3.5_Å_of_the_moving_H_xyz": "H 0.00 0.00 0.00; O -0.84 -0.40 -0.31; O 1.87 0.54 -0.46; O 0.69 -0.16 1.96; Ga -2.36 0.58 0.13; Sn -0.27 -2.18 -1.23; Ga 1.92 -1.45 1.36; O 0.63 -2.66 0.59; In 1.90 1.64 1.33; O 0.97 -1.26 -2.46; O 0.16 2.73 1.65; O 0.03 2.92 -1.33; O -2.22 2.34 0.10; Sn 1.98 2.03 -1.85; O -1.68 0.69 -2.88", "imaginary_wavenumber_cm⁻¹": 356}, "end": {"hydrogen_is": "a hydroxyl", "hydrogen": [{"nearest_O_Å": 1.005, "next_O_Å": 1.6, "between_those_O_Å": 2.6, "nearest_O's_metals": "Sn at 2.08 Å (6 O), In at 2.14 Å (6 O)", "Bader_charge_e": 0.64}]}, "end_over_the_start_eV": {"r²SCAN": 0.0, "HSE06": -0.07, "DD-PBE0": -0.09, "HISS": -0.23, "HSE06, relaxed": -0.07}, "barrier_eV": {"r²SCAN": 0.4, "HSE06": 0.39, "DD-PBE0": 0.38, "HISS": 0.33, "HSE06, relaxed": 0.39}, "barrier's_range_across_methods": {"eV": 0.07, "percent_of_their_mean": 18}, "zero-point_change_eV": 0.01, "rates": {"100 °C": {"prefactor_THz": 4.3, "log10_of_the_rate_per_second": {"r²SCAN": 7.2, "HSE06": 7.4, "DD-PBE0": 7.5, "HISS": 8.1, "HSE06, relaxed": 7.4}, "range_in_decades": 0.9, "H's_rate_over_D's": 1.0}, "250 °C": {"prefactor_THz": 5.7, "log10_of_the_rate_per_second": {"r²SCAN": 8.9, "HSE06": 9.0, "DD-PBE0": 9.1, "HISS": 9.5, "HSE06, relaxed": 9.0}, "range_in_decades": 0.6, "H's_rate_over_D's": 1.0}, "400 °C": {"prefactor_THz": 6.8, "log10_of_the_rate_per_second": {"r²SCAN": 9.8, "HSE06": 9.9, "DD-PBE0": 10.0, "HISS": 10.3, "HSE06, relaxed": 9.9}, "range_in_decades": 0.5, "H's_rate_over_D's": 1.0}}}, {"hop": "the proton moves to another O", "saddles_on_the_way": 2, "H_moves_Å": [2.33], "film's_change": {"furthest_move": "O by 0.62 Å", "move_over_0.5_Å": "1 O and 2 Ga", "bonds_broken": "2 Ga–O", "bonds_made": "2 Ga–O"}, "saddle": {"its_unstable_mode_moves_most": "H", "hydrogen": [{"nearest_O_Å": 1.211, "next_O_Å": 1.24, "between_those_O_Å": 2.35, "nearest_O's_metals": "Ga at 1.87 Å (4 O), Sn at 2.01 Å (5 O)", "Bader_charge_e": 0.62}], "atoms_within_3.5_Å_of_the_moving_H_xyz": "H 0.00 0.00 0.00; O 0.68 -0.12 -0.99; O -0.99 0.53 0.54; Ga -0.27 1.37 -1.61; O 0.58 -1.96 1.52; Sn -2.49 -0.60 -0.54; O -1.88 0.53 -2.06; Sn -1.15 1.46 2.40; In 1.82 -0.35 2.42; O 2.88 0.54 0.86; Sn 1.60 -1.44 -2.19; O -0.03 3.00 -0.93; O -2.48 -1.60 1.21; O 0.05 0.23 3.37; O 2.69 -2.05 -0.46", "imaginary_wavenumber_cm⁻¹": 1081}, "end": {"hydrogen_is": "a hydroxyl", "hydrogen": [{"nearest_O_Å": 0.982, "next_O_Å": 1.92, "between_those_O_Å": 2.59, "nearest_O's_metals": "Sn at 2.12 Å (5 O), Sn at 2.29 Å (5 O)", "Bader_charge_e": 0.61}]}, "end_over_the_start_eV": {"r²SCAN": 0.79, "HSE06": 0.76, "DD-PBE0": 0.75, "HISS": 0.71, "HSE06, relaxed": 0.75}, "barrier_eV": {"r²SCAN": 1.07, "HSE06": 1.1, "DD-PBE0": 1.11, "HISS": 1.17, "HSE06, relaxed": 1.1}, "barrier's_range_across_methods": {"eV": 0.09, "percent_of_their_mean": 8}, "zero-point_change_eV": -0.09, "rates": {"100 °C": {"prefactor_THz": 350.0, "log10_of_the_rate_per_second": {"r²SCAN": 0.1, "HSE06": -0.3, "DD-PBE0": -0.5, "HISS": -1.2, "HSE06, relaxed": -0.3}, "range_in_decades": 1.3, "H's_rate_over_D's": 3.9}, "250 °C": {"prefactor_THz": 130.0, "log10_of_the_rate_per_second": {"r²SCAN": 3.8, "HSE06": 3.5, "DD-PBE0": 3.4, "HISS": 2.9, "HSE06, relaxed": 3.5}, "range_in_decades": 0.9, "H's_rate_over_D's": 2.4}, "400 °C": {"prefactor_THz": 80.0, "log10_of_the_rate_per_second": {"r²SCAN": 5.9, "HSE06": 5.6, "DD-PBE0": 5.6, "HISS": 5.2, "HSE06, relaxed": 5.7}, "range_in_decades": 0.7, "H's_rate_over_D's": 2.0}}}, {"hop": "the proton moves to another O", "saddles_on_the_way": 4, "H_moves_Å": [2.58], "film's_change": {"furthest_move": "O by 0.71 Å", "move_over_0.5_Å": "2 O", "bonds_broken": "1 In–O and 3 Ga–O"}, "saddle": {"its_unstable_mode_moves_most": "H", "hydrogen": [{"nearest_O_Å": 1.124, "next_O_Å": 1.33, "between_those_O_Å": 2.35, "nearest_O's_metals": "Ga at 1.87 Å (4 O), Ga at 2.00 Å (5 O), In at 2.20 Å (6 O)", "Bader_charge_e": 0.63}], "atoms_within_3.5_Å_of_the_moving_H_xyz": "H 0.00 0.00 0.00; O 0.92 0.59 0.28; O -1.04 -0.11 -0.82; Ga 0.23 1.68 -1.25; O -1.98 0.41 1.55; Ga 0.82 1.42 1.95; Ga -1.48 -1.80 -1.21; Ga -2.40 1.07 -0.13; In 2.79 -0.53 -0.03; O -1.29 2.50 -0.52; O 0.95 0.69 -2.61; O 1.68 -2.31 0.59; O -0.24 -3.06 -1.25; O 0.40 0.31 3.28; O -2.50 -2.24 0.36", "imaginary_wavenumber_cm⁻¹": 466}, "end": {"hydrogen_is": "a hydroxyl", "hydrogen": [{"nearest_O_Å": 0.98, "next_O_Å": 1.88, "between_those_O_Å": 2.57, "nearest_O's_metals": "Ga at 1.83 Å (4 O), Ga at 2.15 Å (5 O), Ga at 2.26 Å (5 O)", "Bader_charge_e": 0.6}]}, "end_over_the_start_eV": {"r²SCAN": 0.84, "HSE06": 0.7, "DD-PBE0": 0.67, "HISS": 0.47, "HSE06, relaxed": 0.69}, "barrier_eV": {"r²SCAN": 1.23, "HSE06": 1.12, "DD-PBE0": 1.1, "HISS": 0.95, "HSE06, relaxed": 1.12}, "barrier's_range_across_methods": {"eV": 0.28, "percent_of_their_mean": 26}, "zero-point_change_eV": -0.02, "other_saddles_that_slow_it": [{"over_r²SCAN's_highest_eV": {"r²SCAN": -0.04, "HSE06": 0.19, "DD-PBE0": 0.23, "HISS": 0.55}, "imaginary_wavenumber_cm⁻¹": 354, "zero-point_change_eV": -0.11, "prefactor_THz": {"100 °C": 200.0, "250 °C": 98.0, "400 °C": 70.0}}], "rates": {"100 °C": {"prefactor_THz": 92.0, "log10_of_the_rate_per_second": {"r²SCAN": -2.8, "HSE06": -3.4, "DD-PBE0": -3.7, "HISS": -5.9, "HSE06, relaxed": -3.3}, "range_in_decades": 3.1, "H's_rate_over_D's": 2.0}, "250 °C": {"prefactor_THz": 72.0, "log10_of_the_rate_per_second": {"r²SCAN": 1.8, "HSE06": 1.4, "DD-PBE0": 1.2, "HISS": -0.4, "HSE06, relaxed": 1.4}, "range_in_decades": 2.3, "H's_rate_over_D's": 1.6}, "400 °C": {"prefactor_THz": 63.0, "log10_of_the_rate_per_second": {"r²SCAN": 4.4, "HSE06": 4.0, "DD-PBE0": 3.9, "HISS": 2.6, "HSE06, relaxed": 4.1}, "range_in_decades": 1.8, "H's_rate_over_D's": 1.5}}, "notes": ["Its rates, and H's over D's (in r²SCAN), count the other saddle given too, while the barrier and the prefactor beside them are those of r²SCAN's highest alone. A height over it is from single points at both saddles, as the search left them, with spin tested only at a narrow gap. Relaxed HSE06 takes HSE06's."]}], "notes": ["It also shifts to and from a neighbouring place, over less than 0.2 eV and with too low a barrier back to count as a hop."]}, {"charge": "−1", "start": {"hydrogen_is": "H on metal", "hydrogen": [{"nearest_O_Å": 2.622, "its_metals": "Sn at 1.75 Å (5 O)", "Bader_charge_e": -0.4}]}, "search": "22 relaxations at neighbouring places, 11 NEBs and 20 saddles", "ionising": "It can give electrons to the conduction band, as it becomes a hydroxyl. In r²SCAN the lowest such way found has its top 1.13 eV over the start. That is only an upper bound, and has no rate, since the band lies well over its true edge at this k-point.", "hops": [{"hop": "from H on metal to a hydroxyl", "saddles_on_the_way": 1, "H_moves_Å": [2.04], "film's_change": {"furthest_move": "O by 1.03 Å", "move_over_0.5_Å": "1 O", "bonds_broken": "1 Sn–O", "bonds_made": "1 Sn–O"}, "saddle": {"its_unstable_mode_moves_most": "H", "hydrogen": [{"nearest_O_Å": 1.598, "its_metals": "Sn at 1.77 Å (4 O)", "Bader_charge_e": -0.06}], "atoms_within_3.5_Å_of_the_moving_H_xyz": "H 0.00 0.00 0.00; O -0.77 -0.12 -1.40; Sn 1.59 0.31 0.72; O 1.95 -1.79 0.01; O -2.30 -0.67 1.15; In 0.54 -1.95 -1.83; O -1.63 2.14 0.75; In -1.58 1.89 -1.39; O -1.11 -2.55 -0.62; Sn -2.54 -1.17 -0.93; O 1.42 2.17 1.45; O 2.80 1.01 -0.75; O 0.23 3.05 -1.26; Ga -0.17 2.89 1.73; Ga 1.89 2.24 -1.80", "imaginary_wavenumber_cm⁻¹": 634}, "end": {"hydrogen_is": "a hydroxyl", "hydrogen": [{"nearest_O_Å": 0.982, "next_O_Å": 2.44, "between_those_O_Å": 2.93, "nearest_O's_metals": "In at 2.21 Å (6 O), Sn at 2.25 Å (6 O), In at 2.59 Å (7 O)", "Bader_charge_e": 0.52}], "trapped_electrons": {"of_the_highest_filled_level": "Sn with 4 O has 25% (and gains 0.94 e)"}}, "end_over_the_start_eV": {"r²SCAN": -0.04, "HSE06": 0.0, "DD-PBE0": 0.05, "HISS": 0.29}, "barrier_eV": {"r²SCAN": 0.87, "HSE06": 0.96, "DD-PBE0": 0.99, "HISS": 1.18}, "barrier's_range_across_methods": {"eV": 0.31, "percent_of_their_mean": 31}, "zero-point_change_eV": -0.06, "rates": {"100 °C": {"prefactor_THz": 27.0, "log10_of_the_rate_per_second": {"r²SCAN": 1.7, "HSE06": 0.5, "DD-PBE0": 0.1, "HISS": -2.5}, "range_in_decades": 4.2, "H's_rate_over_D's": 1.8}, "250 °C": {"prefactor_THz": 17.0, "log10_of_the_rate_per_second": {"r²SCAN": 4.9, "HSE06": 4.0, "DD-PBE0": 3.7, "HISS": 1.9}, "range_in_decades": 3.0, "H's_rate_over_D's": 1.6}, "400 °C": {"prefactor_THz": 14.0, "log10_of_the_rate_per_second": {"r²SCAN": 6.7, "HSE06": 6.0, "DD-PBE0": 5.7, "HISS": 4.3}, "range_in_decades": 2.3, "H's_rate_over_D's": 1.5}}, "notes": ["At the end, in r²SCAN and HSE06, the highest filled level lies over the conduction edge or within 0.3 eV of it, so in a larger cell the band may take its electrons."]}, {"hop": "H moves among the metals", "saddles_on_the_way": 1, "H_moves_Å": [2.16], "film's_change": {"furthest_move": "O by 1.09 Å", "move_over_0.5_Å": "3 O", "bonds_broken": "2 Sn–O", "bonds_made": "1 In–O, 1 Ga–O and 2 Sn–O"}, "saddle": {"its_unstable_mode_moves_most": "H", "hydrogen": [{"nearest_O_Å": 2.348, "its_metals": "Ga at 1.79 Å (4 O), Sn at 2.21 Å (5 O)", "Bader_charge_e": -0.49}], "atoms_within_3.5_Å_of_the_moving_H_xyz": "H 0.00 0.00 0.00; Ga 0.84 0.25 1.56; Sn 1.24 -1.71 -0.65; O 0.62 -1.62 1.58; O 1.40 -0.11 -1.90; Sn 0.99 1.79 -1.28; O 2.08 1.13 0.47; O -2.10 -0.93 1.52; O -0.25 1.32 2.53; O -0.01 -2.61 -1.79; O 0.37 3.18 -0.10; O -1.83 -0.75 -2.57; O -3.08 0.86 -0.64; O -0.45 1.78 -2.74; Ga -1.02 -2.53 1.95", "imaginary_wavenumber_cm⁻¹": 236}, "end": {"hydrogen_is": "H on metal", "hydrogen": [{"nearest_O_Å": 2.211, "its_metals": "Sn at 1.74 Å (4 O)", "Bader_charge_e": -0.37}]}, "end_over_the_start_eV": {"r²SCAN": 0.89, "HSE06": 0.84, "DD-PBE0": 0.84, "HISS": 0.82}, "barrier_eV": {"r²SCAN": 1.27, "HSE06": 1.29, "DD-PBE0": 1.3, "HISS": 1.38}, "barrier's_range_across_methods": {"eV": 0.11, "percent_of_their_mean": 9}, "zero-point_change_eV": -0.02, "rates": {"100 °C": {"prefactor_THz": 10.0, "log10_of_the_rate_per_second": {"r²SCAN": -4.1, "HSE06": -4.4, "DD-PBE0": -4.5, "HISS": -5.7}, "range_in_decades": 1.5, "H's_rate_over_D's": 1.3}, "250 °C": {"prefactor_THz": 8.9, "log10_of_the_rate_per_second": {"r²SCAN": 0.7, "HSE06": 0.5, "DD-PBE0": 0.4, "HISS": -0.4}, "range_in_decades": 1.1, "H's_rate_over_D's": 1.2}, "400 °C": {"prefactor_THz": 8.3, "log10_of_the_rate_per_second": {"r²SCAN": 3.4, "HSE06": 3.2, "DD-PBE0": 3.2, "HISS": 2.6}, "range_in_decades": 0.8, "H's_rate_over_D's": 1.2}}}], "notes": ["At the start, relaxing in HSE06 led to another structure, with a move of 0.6 Å, so that has no value."]}], "note_on_the_runs": "A run of rough relaxations has up to four, with the time of all and the steps of the longest.", "run_times": ["rough r²SCAN relaxations of a search, in our DFT code, 16 runs (153 atoms): 103 to 2,236 s each on 4 vCPUs (AMD EPYC, AMD EPYC 9755, Intel Xeon).", "rough r²SCAN bands, with their saddles and descents, in our DFT code, 67 runs (153 atoms): 210 to 8,756 s each on 4 vCPUs (AMD EPYC, AMD EPYC 9755, Intel Xeon).", "r²SCAN saddle search and single point, in our DFT code, 6 runs (153 atoms): 178 to 314 s each on 8 vCPUs (AMD EPYC).", "single points in HSE06, DD-PBE0, HISS, with the search for lower states, in our DFT code, 8 runs (153 atoms): 594 to 1,091 s each on 16 vCPUs (AMD EPYC, AMD EPYC 9755, Intel Xeon).", "HSE06 saddle search and single point, in our DFT code, 5 runs (153 atoms): 498 to 865 s each on 16 vCPUs (AMD EPYC).", "r²SCAN relaxation and single point, in our DFT code, 5 runs (153 atoms): 145 to 210 s each on 8 vCPUs (AMD EPYC).", "single points in HSE06, DD-PBE0, HISS, with the search for lower states, in our DFT code, 2 runs (153 atoms): 36 s each on one H100.", "HSE06 relaxation and single point, in our DFT code, 4 runs (153 atoms): 21 to 36 s each on one H100.", "the whole cell's rough r²SCAN force constants, by finite differences, in our DFT code, 8 runs (153 atoms): 140 to 202 s each on one H100.", "HSE06 relaxation and single point, in our DFT code (153 atoms): 461 s on 16 vCPUs (AMD EPYC).", "single points in r²SCAN, HSE06, DD-PBE0, HISS, with the search for lower states, in our DFT code, 2 runs (153 atoms): 39 to 48 s each on one H100."]}